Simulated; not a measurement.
{"formula": "YIrGe2", "space_group": "Immm", "property": "relaxed structure and formation energy", "method": {"name": "r²SCAN", "program": "dft", "known_error": "On alloys and other crystals with few anions or none in our tests, it missed measured formation enthalpies by 0.05 eV per atom and volumes by 1.5% on average. Its competing phases and elements may have used one too. Put on one zero, their energies agreed within 0.13 meV per atom in nine of ten, but about one magnetic run in fifty ended in another state."}, "notes": ["A learned potential took the relaxation's first steps, and DFT finished it. No distortion of lower symmetry was looked for, except any that an order of spins or orbitals brings, so the crystal may be unstable against one.", "The values with spin–orbit coupling rest on a further run, with no atom moved. All the others leave it out.", "The hull is built from a list of measured and predicted phases of these elements, in the same method. Most of those were relaxed by a learned potential and then loosely by DFT, which in a few left the potential's cell as it was.", "In our tests the cohesive energies of 22 transition metals missed by 0.4 eV per atom on average, and a compound carries its elements' errors in proportion.", "The states at the Fermi level are averaged over about 0.1 eV.", "A label such as Y1 counts that element's sites, in the structure's order.", "The formation energy is relative to hcp Y (ferromagnetic in r²SCAN, unlike the real metal; the moments lower it by about 40 meV per atom), fcc Ir and diamond Ge."], "values": {"formation_energy_eV_per_atom": -0.875, "energy_above_hull_meV_per_atom": 0, "cohesive_energy_eV_per_atom": 5.63, "band_gap_eV": 0.0, "states_at_fermi_level_per_eV_per_atom": 0.29, "unenhanced_sommerfeld_coefficient_mJ_per_K2_per_mol_of_atoms": 0.68, "density_g_per_cm3": 9.34, "volume_Å3_per_atom": 18.94, "magnetic_order": "none", "formation_energy_with_spin_orbit_eV_per_atom": -0.869, "band_gap_with_spin_orbit_eV": 0.0, "states_at_fermi_level_with_spin_orbit_per_eV_per_atom": 0.31, "dimensions_of_bonding": 3, "is_polar": false, "nearest_neighbours_Å": {"Ir–Ge": 2.45, "Ge–Ge": 2.47, "Y–Ge": 2.94, "Y–Ir": 3.17}, "neighbours": {"Y1": "4 Ir at 3.17 Å and 10 Ge (4 at 3.25, 2 at 3.37 and 4 at 3.38 Å)", "Y2": "9 Ge (8 at 2.94 to 3.06 and 1 at 3.48 Å) and 6 Ir (4 at 3.23 and 2 at 3.25 Å)", "Ir": "5 Ge at 2.45 to 2.61 Å and 5 Y (2 at 3.17, 2 at 3.23 and 1 at 3.25 Å)", "Ge1": "2 Ir at 2.45 Å, 1 Ge at 2.49 Å and 5 Y (4 at 3.38 and 1 at 3.48 Å) [4 more Ge at 3.22 Å]", "Ge2": "1 Ge at 2.47 Å, 2 Ir at 2.48 Å and 6 Y (2 at 2.98 and 4 at 3.25 Å)", "Ge3": "3 Ir (2 at 2.46 and 1 at 2.61 Å), 1 Ge at 2.72 Å and 4 Y (2 at 2.94, 1 at 3.06 and 1 at 3.37 Å) [4 more Ge at 3.15 to 3.22 Å]"}, "shortest_distances_of_other_pairs_Å": {"Y–Y": 3.93, "Ir–Ir": 3.98}, "lowest_mixture_of_other_formulas": [{"formula": "Y5Ir4Ge10", "space_group": "P4/mbm", "share_of_atoms": 0.72, "formation_energy_eV_per_atom": -0.842, "structure_is_from": "the Materials Project"}, {"formula": "Y2Ir3Ge5", "space_group": "Ibam", "share_of_atoms": 0.151, "formation_energy_eV_per_atom": -0.78, "structure_is_from": "the Materials Project"}, {"formula": "Y4Ir7Ge6", "space_group": "Im-3m", "share_of_atoms": 0.129, "formation_energy_eV_per_atom": -0.942, "structure_is_by_analogy": true}], "energy_above_that_mixture_meV_per_atom": -29}, "structure": {"cell": {"a": 4.267, "b": 8.836, "c": 16.075}, "sites": [["Y", "4g", 0, 0.2396, 0], ["Y", "4i", 0, 0, 0.2058], ["Ir", "8l", 0, 0.2485, 0.3546], ["Ge", "4i", 0, 0, 0.4224], ["Ge", "4j", 0.5, 0, 0.0767], ["Ge", "8l", 0, 0.346, 0.201]], "relaxed_in": "r²SCAN", "before_relaxation": {"source": "a calculated one from the Materials Project", "space_group": "Immm", "cell": {"a": 4.268, "b": 8.84, "c": 16.078}, "sites": [["Y", "4g", 0, 0.2388, 0], ["Y", "4i", 0, 0, 0.2056], ["Ir", "8l", 0, 0.2486, 0.3545], ["Ge", "4i", 0, 0, 0.4225], ["Ge", "4j", 0.5, 0, 0.0768], ["Ge", "8l", 0, 0.3466, 0.201]]}}, "notes_on_the_results": {"notes": ["Learned potentials relaxed some other structures of this formula and put them higher, and DFT didn't calculate them. The nearest is in space group Cmcm, and is estimated to lie about 75 meV per atom higher.", "The relaxed crystal is itself among the listed phases, one from the Materials Project, and the Materials Project or the COD lists a sample in its space group.", "No lower state came from starting with parallel spins."]}, "run_times": {"relaxation_and_ground_state": ["r²SCAN single point, 2 runs (16 atoms): 15 s (120 k-points, light settings) and 25 s (40 k-points, spin-polarised) on 4 vCPUs (AMD EPYC).", "r²SCAN single point, 3 runs (16 atoms): from 11 s (120 k-points, spin-polarised, light settings) to 16 s (288 k-points) on 16 vCPUs (AMD EPYC), summing to 40 s.", "r²SCAN relaxation (16 atoms, 135 k-points, 7 steps): 14 s on 16 vCPUs (AMD EPYC).", "r²SCAN single point with band energies (16 atoms, 160 k-points, bands at 123 k-points): 21 s on 16 vCPUs (AMD EPYC).", "r²SCAN single point with density of states (16 atoms, 80 k-points, 640-point k-mesh for the density of states): 16 s on 16 vCPUs (AMD EPYC).", "r²SCAN+SOC single point with density of states (16 atoms, 80 k-points, 640-point k-mesh for the density of states): 52 s on 16 vCPUs (AMD EPYC).", "Together these used 41 vCPU-minutes."]}}